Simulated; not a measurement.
{"formula": "NaLiNbCl6", "space_group": "P-31c", "property": "relaxed structure and formation energy", "method": {"name": "r²SCAN+rVV10", "program": "dft"}, "notes": ["A learned potential took the relaxation's first steps, and DFT finished it. No distortion of lower symmetry was looked for, except any that an order of spins or orbitals brings, so the crystal may be unstable against one.", "The hull is built from a list of measured and predicted phases of these elements, in the same method. Most of those were relaxed by a learned potential and then loosely by DFT, which in a few left the potential's cell as it was.", "In our tests the cohesive energies of 22 transition metals missed by 0.4 eV per atom on average, and a compound carries its elements' errors in proportion.", "The formation energy is relative to bcc Na, bcc Li, bcc Nb and Cl₂ molecules.", "Our list of phases has no other structure of this formula, so none was compared.", "Without a U, the gap in r²SCAN+rVV10 of a compound with moments on an open d shell can be several times too narrow.", "r²SCAN+rVV10 can choose the wrong magnetic order, or give one to a crystal that really has none."], "caution": "Some of these results are doubtful; see the notes after them.", "structure": {"cell": {"a": 6.348, "c": 11.951}, "sites": [["Na", "2b", 0, 0, 0], ["Li", "2c", "1/3", "2/3", 0.25], ["Nb", "2d", "2/3", "1/3", 0.25], ["Cl", "12i", 0.0131, 0.3637, 0.6331]], "relaxed_in": "r²SCAN+rVV10", "before_relaxation": {"source": "a calculated one from the Alexandria database", "space_group": "P-31c", "cell": {"a": 6.483, "c": 12.433}, "sites": [["Na", "2b", 0, 0, 0], ["Li", "2c", "1/3", "2/3", 0.25], ["Nb", "2d", "2/3", "1/3", 0.25], ["Cl", "12i", 0.0166, 0.3676, 0.6373]]}}, "values": {"formation_energy_eV_per_atom": -1.829, "energy_above_hull_meV_per_atom": 20, "cohesive_energy_eV_per_atom": 3.76, "band_gap_eV": 0.32, "gap_is_direct": true, "least_direct_gap_eV": 0.32, "density_g_per_cm3": 2.67, "volume_Å3_per_atom": 23.17, "magnetic_order": "ferromagnetic", "kind_of_order_is_decided_in_this_method": false, "net_moment_μB_per_formula_unit": 1.0, "dimensions_of_bonding": 3, "is_polar": false, "nearest_neighbours_Å": {"Nb–Cl": 2.42, "Li–Cl": 2.53, "Na–Cl": 2.77}, "neighbours": {"Na": "6 Cl at 2.77 Å [NaCl₆ octahedron]", "Li": "6 Cl at 2.53 Å [LiCl₆ octahedron, angles 82 to 93°]", "Nb": "6 Cl at 2.42 Å [NbCl₆ octahedron, angles 87 to 93°]", "Cl": "1 Nb at 2.42 Å, 1 Li at 2.53 Å and 1 Na at 2.77 Å"}, "shortest_distances_of_other_pairs_Å": {"Li–Nb": 3.66}, "lowest_mixture_of_other_formulas": [{"formula": "NbCl4", "space_group": "C2/m", "share_of_atoms": 0.556, "formation_energy_eV_per_atom": -1.619, "structure_is_from": "the Materials Project"}, {"formula": "LiCl", "space_group": "Fm-3m", "share_of_atoms": 0.222, "formation_energy_eV_per_atom": -2.126, "structure_is_from": "the Materials Project"}, {"formula": "NaCl", "space_group": "Fm-3m", "share_of_atoms": 0.222, "formation_energy_eV_per_atom": -2.147, "structure_is_from": "the Materials Project"}], "energy_above_that_mixture_meV_per_atom": 20}, "notes_on_the_results": {"notes": ["Another state ties with parallel spins, which are shown by convention.", "Through its 6 Cl, Na shares corners with 6 Li and 6 Nb. Through its 6 Cl, Li shares edges with 3 Nb, and corners with 6 Na. Through its 6 Cl, Nb shares edges with 3 Li, and corners with 6 Na.", "The magnetic order is undecided, since the lowest states are too close to rank with confidence.", "A distortion to a lower symmetry strains the crystal by up to 0.6% and shifts atoms by up to 0.02 Å, which is averaged out in the structure that is given. Before that averaging, Nb has 6 Cl (2 at 2.41, 2 at 2.42 and 2 at 2.44 Å).", "The band gap is direct, at M. Both edges of the gap belong to the majority spin."], "on_the_method": {"known_error": "On compounds with a large volume per atom in our tests, it missed measured formation enthalpies by 0.06 eV per atom and volumes by 1.7% on average. Its competing phases and elements may have used any of our builds. Put on one zero, their energies agreed within 0.13 meV per atom in nine of ten, but about one magnetic run in fifty ended in another state."}}, "run_times": {"relaxation_and_ground_state": ["The learned potential PET-MAD, first guess at the structure, which DFT may not use (18 atoms): 14 s on 4 vCPUs (AMD EPYC).", "r²SCAN+rVV10 single point (18 atoms, 32 k-points, spin-polarised): 1.8 min on 4 vCPUs (Intel Xeon).", "r²SCAN+rVV10 single point, 7 runs (spin-polarised): from 11 s (18 atoms, 48 k-points, light settings) to 38 s (18 atoms, 320 k-points) on 16 vCPUs (Intel Xeon), summing to 2.7 min.", "r²SCAN+rVV10 relaxation (18 atoms, 108 k-points, spin-polarised, 5 steps): 99 s on 16 vCPUs (Intel Xeon).", "r²SCAN+rVV10 single point (18 atoms, 48 k-points, light settings): 13 s on 4 vCPUs (Intel Xeon).", "r²SCAN+rVV10 single point, 15 runs (spin-polarised): from 8 s (18 atoms, 32 k-points, light settings) to 59 s (36 atoms, 48 k-points) on 16 vCPUs (Intel Xeon), summing to 6.0 min.", "r²SCAN+rVV10 relaxation, 2 runs (spin-polarised): 39 s (18 atoms, 48 k-points, 8 steps) and 54 s (36 atoms, 24 k-points, 5 steps) on 16 vCPUs (Intel Xeon).", "r²SCAN+rVV10 single point with band energies, 2 runs (18 atoms, 108 k-points, spin-polarised): 20 s (bands at 5 k-points) and 69 s (bands at 105 k-points) on 16 vCPUs (Intel Xeon).", "Together these used 3.7 vCPU-hours."]}}